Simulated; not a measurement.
{"material": "amorphous SiO₂/largely crystalline HfO₂ with an oxide layer of 75% Mo and 25% Dy", "family": "dipole layers between amorphous silica and largely crystalline hafnia", "design": {"dopant": "Mo", "codopant": "Dy", "share": 25}, "added_cations_1e14_per_cm2": {"Dy": 1.81, "Mo": 5.44}, "method": "Learned potentials made this structure. NEP89 quenched the two films, and PET-MAD relaxed them, and then, with every mass set to 25 u, melted the middle of the stack at 5000 K, held it at 3200 K for 4.5 ps, cooled it to 1400 K in 9 ps and then to 100 K, and relaxed it. r²SCAN in our DFT code at 500 eV (PAW, Γ point, dipole correction) then relaxed it for up to 12 steps, towards 0.12 eV/Å. Atoms tagged 0 stayed where the potentials put them, and those tagged 2 moved as one body. The undoped stacks' and crystalline oxides' values were calculated beforehand in our DFT code, with the same PAW files. A threshold shift is the vacuum step of a blank, which is the same stack with a layer of HfO₂, less this stack's. The learned potential is poor for open 4f shells, so it melted Y in place of Dy, and only the DFT relaxation tells the two apart. There Dy is trivalent, with its 4f electrons held in the core, so their levels are left out of the gap.", "check_against_measurements": "This method missed its check: for six elements, differences between mean shifts were 0.32 V off, where 0.25 was allowed and predicting no change gives 0.44. That supports a large change's direction, and not its size. The other quantities are unchecked. Measured with Dy alone, in other stacks: about −0.25 V from a 1 nm cap, of which an unknown share reached the interface (Van Elshocht et al., Journal of Vacuum Science and Technology B 27, 209, 2009). No measured shift was compared for Mo.", "limits": "There is no silicon channel, gate metal or fixed charge, and the layer was put at the interface by hand. The potentials have no explicit long-range electrostatics. PET-MAD's energies favour large dipoles more than r²SCAN's do, so it probably exaggerates differences between layers. The slab's free faces can set its gap. The melt's height is fixed by an assumed volume for each oxide, which the added thickness mostly repeats.", "note": "This is one small glass. Its step scatters from glass to glass by 0.6 to 1.2 V, depending on the layer, so only the mean of many is a prediction. A state's shares are as our DFT code divides it among the atoms, and another division would give other shares.", "caution": "Some of these results are doubtful; see the notes after them.", "zero_of_the_shifts": "The blank only adds HfO₂ to HfO₂, which should shift nothing, yet its vacuum step lies 0.26 ± 0.05 V from that of the stack with no layer, for an unknown cause. So the zero of these shifts is unsure by about that much, and those from the blank were mostly more negative than the measured ones. This layer's mean shift is negative from the blank and positive from the stack with no layer, so the calculation doesn't show which way it moves a threshold.", "threshold_shift_of_all_cells_V": {"mean": -0.153, "standard_error": 0.077, "cells": 123, "mean_from_the_stack_with_no_layer": 0.105}, "r2SCAN": {"vacuum_step_hafnia_less_silica_eV": -1.484, "slab_gap_eV": 2.802, "highest_filled_state_shares": {"O": 0.96, "Si": 0.01, "Hf": 0.0, "Mo": 0.02, "Dy": 0.0}, "lowest_empty_state_shares": {"O": 0.38, "Si": 0.0, "Hf": 0.01, "Mo": 0.6, "Dy": 0.01}, "threshold_shift_V": 0.217, "largest_force_left_eV_per_angstrom": 0.948, "dopants": {"Dy": {"effective_coordination_number": 5.86, "oxygen_bond_angstrom": 2.255, "share_of_its_oxygens_on_Si": 0.31, "share_of_its_oxygens_on_Hf": 0.38}, "Mo": {"effective_coordination_number": 3.87, "oxygen_bond_angstrom": 1.784, "share_of_its_oxygens_on_Si": 0.12, "share_of_its_oxygens_on_Hf": 0.42}}, "Si_O_Si_bridges": 45, "oxygens_on_one_Si": 6, "O_O_bonds": 0}, "structure_from_the_learned_potentials": {"cell_angstrom": [10.5, 10.5, 30.0], "elements": "O O Si O O O O O O Si Si O Si Si Si O O O Si O O O Si O O O Si Si O O Si O O O Si O Si O O Si O O O O O Si O Si O Si Si O O Si Si Si O O O O O Si O O O O Si Si O O O O Hf O O Hf Hf O O Hf O O O Hf O O O O O O O O O Hf O O O Hf Hf O O Hf O Hf O O Hf O Hf O Hf O O O Hf O Hf Hf O O O O O Hf Hf O Hf Hf Hf Hf O O O O O O Hf O O O O Hf O O Mo O Mo O O O Mo Dy O O O O O O O O Dy O O O O O Mo O O O Mo Mo O", "tags": "01111011100000101111101111100001011011100010001001100011011011101101010121122121111122211211222211222111122221212111122222112112111111221122222211111111111111111111111111111", "positions_angstrom": [[4.499, 5.243, 7.89], [1.924, 2.48, 9.546], [5.478, 4.12, 11.75], [4.924, 9.597, 17.414], [2.968, 8.656, 11.963], [5.368, 9.921, 7.72], [6.522, 5.311, 12.12], [9.495, 0.344, 9.445], [10.259, 6.062, 10.538], [0.792, 3.009, 8.541], [7.914, 2.068, 6.266], [8.447, 5.785, 8.4], [2.76, 0.124, 5.526], [0.438, 2.083, 5.756], [9.08, 6.676, 9.584], [2.792, 8.955, 5.112], [1.65, 5.776, 12.404], [9.564, 8.154, 9.091], [0.0, 6.091, 12.161], [7.835, 6.876, 10.54], [0.927, 9.363, 10.475], [0.823, 3.657, 5.371], [6.456, 6.724, 11.293], [5.987, 1.103, 9.726], [8.831, 9.279, 11.366], [8.078, 2.066, 10.949], [1.711, 1.981, 11.088], [3.788, 9.513, 7.913], [1.086, 4.467, 7.822], [6.609, 2.054, 5.261], [2.963, 7.455, 5.943], [5.228, 6.671, 10.197], [4.731, 3.863, 5.636], [5.821, 2.582, 12.055], [4.481, 5.371, 9.5], [4.02, 1.155, 5.107], [2.696, 4.74, 11.696], [10.424, 7.455, 12.974], [6.506, 8.033, 12.258], [8.201, 5.135, 6.943], [9.337, 1.757, 5.513], [6.716, 5.608, 6.374], [0.153, 1.635, 11.387], [8.079, 3.522, 6.97], [2.84, 0.066, 7.145], [6.01, 0.874, 8.136], [5.298, 4.107, 10.121], [5.057, 2.26, 5.794], [9.622, 5.495, 6.172], [9.48, 1.752, 10.27], [6.604, 1.462, 11.184], [3.342, 8.028, 7.42], [1.396, 0.926, 5.066], [5.08, 5.308, 6.361], [2.509, 9.654, 10.814], [9.093, 4.233, 14.157], [7.493, 1.018, 7.457], [2.622, 0.698, 11.368], [4.118, 4.674, 12.467], [1.676, 6.366, 5.96], [2.98, 5.243, 10.161], [7.529, 9.304, 12.321], [9.867, 3.005, 9.313], [4.261, 6.503, 5.563], [3.427, 9.563, 9.487], [9.538, 4.935, 12.778], [0.707, 5.04, 6.31], [9.86, 9.402, 10.102], [0.707, 1.94, 7.338], [2.075, 3.28, 11.949], [5.08, 1.998, 7.407], [6.635, 0.109, 12.045], [9.042, 4.633, 23.395], [5.367, 2.125, 20.536], [8.996, 10.156, 21.312], [3.79, 2.046, 24.501], [7.29, 2.047, 24.503], [7.488, 2.447, 19.225], [5.539, 5.995, 24.876], [1.869, 8.881, 19.504], [1.984, 10.104, 21.23], [7.474, 7.64, 19.043], [9.005, 7.42, 21.122], [9.061, 8.872, 19.731], [0.286, 8.769, 23.119], [9.043, 3.191, 24.925], [3.79, 8.768, 23.116], [5.576, 4.983, 21.288], [7.214, 9.49, 16.568], [3.794, 6.047, 22.917], [7.916, 1.636, 16.406], [10.009, 9.682, 16.45], [7.284, 8.767, 23.118], [9.035, 9.881, 23.402], [7.288, 6.049, 22.917], [9.036, 0.747, 24.875], [2.076, 4.864, 21.229], [0.338, 6.307, 20.793], [5.538, 9.885, 23.405], [7.295, 3.518, 23.109], [2.039, 3.188, 24.919], [0.264, 1.057, 20.84], [5.593, 7.021, 17.003], [5.746, 3.487, 18.954], [7.397, 10.178, 19.318], [0.29, 6.049, 22.916], [5.543, 4.635, 23.394], [5.539, 0.75, 24.882], [0.287, 7.292, 24.505], [9.026, 2.173, 21.149], [3.789, 7.293, 24.505], [3.55, 5.32, 16.439], [9.034, 8.437, 24.93], [5.618, 10.128, 21.202], [9.107, 3.611, 19.633], [6.332, 3.965, 17.007], [7.224, 6.288, 20.784], [0.288, 2.045, 24.499], [2.038, 5.993, 24.872], [3.792, 3.517, 23.107], [2.038, 0.746, 24.872], [0.286, 0.798, 22.916], [2.146, 7.376, 20.908], [7.263, 1.09, 20.789], [7.285, 7.292, 24.506], [5.741, 2.22, 14.823], [1.997, 3.512, 19.556], [2.038, 9.88, 23.4], [5.766, 8.998, 19.325], [3.809, 6.04, 20.725], [3.823, 9.91, 19.453], [7.234, 4.986, 19.234], [2.064, 2.186, 21.139], [0.179, 10.146, 19.399], [3.796, 0.798, 22.918], [2.038, 8.436, 24.928], [3.715, 0.942, 20.834], [9.02, 4.917, 21.202], [7.286, 0.798, 22.919], [0.29, 3.518, 23.105], [5.535, 8.44, 24.934], [2.042, 4.632, 23.394], [9.039, 5.995, 24.874], [5.541, 3.193, 24.92], [3.814, 6.924, 16.858], [3.145, 7.863, 15.497], [8.504, 9.058, 15.603], [5.203, 1.768, 17.741], [7.919, 4.848, 15.134], [3.896, 4.482, 19.323], [7.122, 2.862, 15.542], [7.478, 5.871, 17.123], [0.794, 6.269, 16.745], [0.536, 1.639, 16.141], [0.196, 7.677, 19.245], [8.103, 9.447, 13.853], [0.228, 2.421, 19.314], [1.313, 9.964, 14.444], [9.232, 4.335, 17.541], [0.009, 4.22, 15.049], [1.938, 7.945, 13.602], [5.39, 7.398, 20.519], [8.627, 7.339, 15.818], [1.766, 3.708, 17.418], [2.047, 9.787, 17.565], [3.11, 0.886, 16.035], [3.915, 0.574, 17.59], [3.221, 7.286, 18.594], [8.407, 2.783, 14.012], [2.998, 1.664, 18.925], [1.185, 0.088, 16.083], [0.394, 4.619, 16.81], [0.418, 4.926, 19.327]]}, "structure_after_r2SCAN": {"cell_angstrom": [10.5, 10.5, 30.0], "elements": "O O Si O O O O O O Si Si O Si Si Si O O O Si O O O Si O O O Si Si O O Si O O O Si O Si O O Si O O O O O Si O Si O Si Si O O Si Si Si O O O O O Si O O O O Si Si O O O O Hf O O Hf Hf O O Hf O O O Hf O O O O O O O O O Hf O O O Hf Hf O O Hf O Hf O O Hf O Hf O Hf O O O Hf O Hf Hf O O O O O Hf Hf O Hf Hf Hf Hf O O O O O O Hf O O O O Hf O O Mo O Mo O O O Mo Dy O O O O O O O O Dy O O O O O Mo O O O Mo Mo O", "tags": "01111011100000101111101111100001011011100010001001100011011011101101010121122121111122211211222211222111122221212111122222112112111111221122222211111111111111111111111111111", "positions_angstrom": [[4.499, 5.243, 7.89], [1.917, 2.466, 9.55], [5.446, 4.176, 11.697], [5.19, 9.695, 17.134], [2.858, 8.493, 11.868], [5.368, 9.921, 7.72], [6.502, 5.403, 11.941], [9.424, 0.37, 9.493], [9.887, 6.194, 10.678], [0.792, 3.009, 8.541], [7.914, 2.068, 6.266], [8.447, 5.785, 8.4], [2.76, 0.124, 5.526], [0.438, 2.083, 5.756], [8.881, 6.797, 9.555], [2.792, 8.955, 5.112], [1.488, 5.717, 12.327], [9.522, 8.2, 9.052], [-0.181, 6.002, 12.23], [7.484, 7.15, 10.165], [0.882, 9.378, 10.435], [0.823, 3.657, 5.371], [6.304, 6.834, 11.157], [6.029, 1.084, 9.747], [8.834, 9.196, 11.394], [8.086, 2.136, 10.977], [1.737, 1.941, 11.088], [3.788, 9.513, 7.913], [1.086, 4.467, 7.822], [6.609, 2.054, 5.261], [2.963, 7.455, 5.943], [4.982, 6.699, 10.206], [4.731, 3.863, 5.636], [5.829, 2.648, 12.037], [4.351, 5.367, 9.482], [4.02, 1.155, 5.107], [2.621, 4.716, 11.671], [10.261, 7.302, 13.167], [6.441, 8.071, 12.199], [8.201, 5.135, 6.943], [9.337, 1.757, 5.513], [6.716, 5.608, 6.374], [0.17, 1.64, 11.394], [8.079, 3.522, 6.97], [2.84, 0.066, 7.145], [6.01, 0.874, 8.136], [5.193, 4.117, 10.09], [5.057, 2.26, 5.794], [9.622, 5.495, 6.172], [9.479, 1.784, 10.302], [6.63, 1.486, 11.214], [3.342, 8.028, 7.42], [1.396, 0.926, 5.066], [5.08, 5.308, 6.361], [2.476, 9.584, 10.781], [8.962, 4.109, 14.178], [7.493, 1.018, 7.457], [2.624, 0.632, 11.318], [4.074, 4.76, 12.412], [1.676, 6.366, 5.96], [2.846, 5.181, 10.117], [7.541, 9.269, 12.372], [9.876, 3.019, 9.326], [4.261, 6.503, 5.563], [3.427, 9.532, 9.48], [9.419, 4.766, 12.773], [0.707, 5.04, 6.31], [9.812, 9.415, 10.096], [0.707, 1.94, 7.338], [2.137, 3.217, 11.976], [5.08, 1.998, 7.407], [6.755, 0.16, 12.137], [8.978, 4.443, 23.106], [5.268, 1.968, 20.415], [8.971, 9.962, 20.987], [3.727, 1.857, 24.212], [7.227, 1.858, 24.214], [7.358, 2.354, 19.11], [5.476, 5.806, 24.587], [1.805, 8.759, 19.156], [1.933, 9.93, 20.905], [7.432, 7.474, 18.769], [8.966, 7.297, 20.772], [9.009, 8.767, 19.316], [0.223, 8.58, 22.83], [8.979, 3.001, 24.636], [3.726, 8.579, 22.827], [5.516, 4.738, 20.917], [8.491, 9.188, 16.708], [3.73, 5.858, 22.628], [7.796, 1.624, 16.583], [10.93, 8.852, 15.447], [7.221, 8.578, 22.829], [8.971, 9.692, 23.113], [7.224, 5.859, 22.628], [8.972, 0.558, 24.586], [1.988, 4.714, 20.971], [0.274, 6.19, 20.501], [5.474, 9.696, 23.116], [7.231, 3.329, 22.82], [1.976, 2.999, 24.63], [0.199, 0.895, 20.551], [5.42, 7.027, 17.138], [5.662, 3.486, 19.005], [7.291, 10.028, 19.059], [0.227, 5.86, 22.627], [5.479, 4.446, 23.105], [5.475, 0.561, 24.592], [0.223, 7.102, 24.216], [8.969, 1.986, 20.892], [3.725, 7.104, 24.216], [3.744, 5.078, 16.229], [8.97, 8.247, 24.641], [5.534, 9.93, 20.933], [8.997, 3.456, 19.385], [6.226, 3.896, 16.96], [7.181, 6.207, 20.537], [0.225, 1.856, 24.21], [1.974, 5.804, 24.583], [3.729, 3.328, 22.818], [1.975, 0.557, 24.583], [0.222, 0.609, 22.627], [2.044, 7.273, 20.659], [7.176, 0.9, 20.541], [7.221, 7.103, 24.217], [5.673, 1.958, 14.885], [1.957, 3.32, 19.326], [1.974, 9.691, 23.111], [5.732, 8.763, 18.96], [3.673, 5.942, 20.44], [3.828, 9.716, 19.099], [7.24, 4.882, 19.054], [2.002, 2.016, 20.907], [0.154, 10.037, 19.028], [3.732, 0.609, 22.629], [1.974, 8.246, 24.639], [3.657, 0.726, 20.569], [9.038, 4.759, 20.934], [7.222, 0.609, 22.63], [0.227, 3.329, 22.816], [5.472, 8.25, 24.645], [1.978, 4.443, 23.105], [8.975, 5.806, 24.585], [5.477, 3.003, 24.631], [3.695, 6.678, 16.705], [3.253, 7.645, 15.276], [9.182, 8.493, 15.304], [5.135, 1.752, 17.748], [7.671, 4.715, 14.992], [3.755, 4.379, 19.053], [7.018, 2.716, 15.566], [7.354, 5.784, 16.973], [1.221, 6.155, 16.576], [0.44, 1.228, 15.675], [0.16, 7.552, 18.915], [8.152, 9.135, 13.891], [0.157, 2.328, 19.088], [1.853, 10.106, 13.877], [9.18, 4.4, 17.414], [-0.141, 4.23, 15.079], [1.835, 7.879, 13.568], [5.328, 7.213, 20.252], [8.988, 6.813, 15.724], [1.668, 3.45, 17.134], [2.202, 9.7, 17.176], [3.273, 1.022, 15.786], [4.007, 0.5, 17.389], [3.077, 7.057, 18.441], [8.4, 2.598, 14.116], [2.913, 1.44, 18.721], [1.644, 0.062, 15.56], [0.436, 4.632, 16.777], [0.526, 4.859, 18.963]]}, "notes_on_the_results": {"known_limit": "Where our DFT code holds a lanthanide's 4f shell in the core, it uses pslibrary's PAW files with an added f projector. That projector was set by agreement with VASP, so a repeat in VASP isn't wholly independent. "}, "run_times": ["melt and quench of 2 cells with the learned potential PET-MAD, 64 runs (173 atoms): 3,286 to 8,444 s each on 4 vCPUs (AMD EPYC, Intel Xeon).", "r²SCAN relaxation in our DFT code, 126 runs (173 atoms): 131 to 970 s each on 16 vCPUs (AMD EPYC, Intel Xeon).", "HSE06 single point in our DFT code, 4 runs (173 atoms): 811 to 1,374 s each on 16 vCPUs (AMD EPYC, Intel Xeon)."]}